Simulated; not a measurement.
{"formula": "YIn2GaS6", "space_group": "C2/c", "property": "band gap", "method": {"name": "HSE06, without phonons or spin–orbit coupling, but for the values that name the coupling", "program": "dft", "known_error": "In our tests on 150 semiconductors to which it gave 1 to 4 eV, HSE06 missed the measured gap by 0.3 eV on average, and was up to about 1 eV too narrow in ionic ones."}, "notes": ["Coordinates of k are in the reciprocal axes of the conventional cell."], "values": {"band_gap_eV": 2.75, "gap_type": "indirect, but nearly direct", "valence_top_at": "Γ", "conduction_bottom_at": "zone-boundary point k = (0, 1, 0)", "least_direct_gap_eV": 2.78, "least_direct_gap_at": "Γ", "band_gap_with_spin_orbit_eV": 2.75}, "structure": {"cell": {"a": 11.897, "b": 13.115, "c": 6.724, "beta": 111.69}, "sites": [["Y", "4e", 0, 0.0978, 0.25], ["In", "8f", 0.122, 0.4132, 0.1569], ["Ga", "4e", 0, 0.826, 0.25], ["S", "8f", 0.1183, 0.4102, 0.5272], ["S", "8f", 0.1243, 0.2282, 0.0777], ["S", "8f", 0.1309, 0.0645, 0.6717]], "relaxed_in": "r²SCAN+rVV10", "starting_structure": "a calculated one from the Alexandria database"}, "ground_state": {"method": "r²SCAN+rVV10", "program": "dft", "energy_above_hull_meV_per_atom": 91, "band_gap_eV": 2.11, "magnetic_order": "none"}, "notes_on_the_results": {"notes": ["Spin–orbit coupling doesn't change the gap in r²SCAN on this structure, and so is taken not to change HSE06's."]}, "run_times": {"this_property": ["HSE06 single point with band energies (20 atoms, 24 k-points, bands at 3 k-points): 20 s on 32 vCPUs (AMD EPYC).", "r²SCAN single point (20 atoms, 24 k-points): 15 s on 4 vCPUs (AMD EPYC).", "r²SCAN single point (20 atoms, 90 k-points): 11 s on 16 vCPUs (AMD EPYC).", "r²SCAN single point with band energies, 2 runs (20 atoms, 24 k-points): 9 s (bands at 19 k-points) and 15 s (bands at 68 k-points) on 16 vCPUs (AMD EPYC).", "r²SCAN+SOC single point with band energies (20 atoms, 24 k-points, with a search for the band edges over many further k-points): 12 s on 16 vCPUs (AMD EPYC).", "Together these used 24 vCPU-minutes.", "Of these, the runs added for a study of the band edges with spin–orbit coupling (methods run: r²SCAN, r²SCAN+SOC) used 14 vCPU-minutes.", "A calculation may also rest on runs that weren't added for it."]}}